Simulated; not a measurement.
{"stack_from_the_bottom_up": "W(110) | about 12 Si atoms per nm² | W(110)", "subject": "The electrical resistance and the adhesion of a join that holds foreign atoms, such as an etch, a precursor or the air leaves, as at the floor of a via in a chip's wiring.", "series": ["Conductors on both sides of about 12 Si atoms per nm² (what changes is the conductor)", "Si between two crystals of W(110) (what changes is its amount)", "About 12 foreign atoms per nm² between two crystals of W(110) (what changes is their element)"], "method": {"structure": "Plane-wave PAW r²SCAN in our DFT code, at 0 K, with a smooth cutoff centred on 450 eV and no spin–orbit coupling. The slab has 88 atoms and 57 Å², with vacuum beyond it and a dipole correction. Its crystals share one plane lattice, at which each bulk was relaxed along the normal. Each lead's outer planes keep that bulk's spacing, and the upper ones move as one block. The rest was relaxed with 14 k-points in the plane and 0.2 eV of Gaussian smearing, without spin.", "search": "The learned potentials PET-MAD-XS and PET-MAD proposed forms, in 945 relaxations and short anneals. Those varied each crystal's translation and twin, the foreign atoms' places, and the number of each lead's atoms at its face (by whole formula units), which come from or go to its bulk. 3 of 4 independent searches ended within 0.01 J/m² of PET-MAD's lowest. r²SCAN relaxed 9 forms, and the lowest that kept both leads' crystals whole is given. The faces, their orientation and the repeat were chosen, and the foreign atoms were kept at the join and from forming a gas's molecules, so their loss wasn't tried.", "resistance": "Landauer transmission at zero bias between two semi-infinite perfect crystals, from plane-wave PAW DFT in our DFT code, in r²SCAN, PBEsol, LAK (the meta-GGA of Lebeda, Aschebrock and Kümmel) and PBEsol+SOC (with spin–orbit coupling), all on one structure. The junction's potential comes from a slab of 168 atoms, with about 15 Å or more of each crystal, k-points that span 38 Å or more, a Gaussian smearing of 0.1 eV and no search for lower electronic states. Each crystal's potential comes from a bulk run of its own. The plane waves fade out smoothly around 330 eV in r²SCAN, 330 eV in PBEsol, 570 eV in LAK and 330 eV in PBEsol+SOC. The conductance per area, G, is averaged over the electrons' energies at 300 K, with the atoms at rest, and is summed over 100 inequivalent k-points in r²SCAN, on a fixed mesh of 14×14. With G₁ and G₂ the perfect crystals' ballistic conductances, the specific resistance is 1/G − (1/G₁ + 1/G₂)/2, a formula that takes the arriving electrons' directions to be randomised. 1 fΩ m² is 10⁻¹⁵ Ω m².", "adhesion": "The work of separation is the least that was found for a cut at the join, with the foreign atoms free to take any place on either face, so a fast crack may need more. The leads' atoms only relax after each such move, though that can rebuild a face. None comes from or goes to the bulk on parting, so the faces keep any vacancies of the join. The potentials relaxed 880 partings, and r²SCAN their best 6. Those came from two independent searches, whose works differed by 0.09 J/m² (2.4%). They tried other places for the foreign atoms only in cuts that ran among them or within about a plane of the nearest, though then from any depth, and only relaxed the other cuts. Each half keeps the stack's plane lattice, and was shaken and relaxed by r²SCAN, with no other search for reconstructions. The energies are single points with 30 k-points and 0.15 eV of smearing, extrapolated to none, each with a search for lower electronic states, which tries other magnetic orders in r²SCAN only. PBEsol and RPBE use r²SCAN's structures, scaled evenly to their own mean volume of the two leads."}, "checks_and_errors": {"resistance": "This method missed its lab check. On sharp joins of 27 pairs of elemental metals, the main method differed from the resistances measured in cold, mostly sputtered multilayers by a factor of 1.8 on average, with 16 too high, and several off by over threefold. A magnet counted by a quarter of the sum of its two spins' resistances. Without the 4 pairs that mix most in those samples the mean factor was 1.6. Where two pairs' measurements differ by over 75%, it ordered them rightly 83% of the time. Through a layer of h-BN it was many orders of magnitude under the one measurement, whose transferred sheet may not have been in clean contact. We found no usable measurement for a conducting liner, a residue or a compound's join. As a second code, SIESTA with TBtrans repeated 88 of our smaller junctions in PBEsol, on the same structures and by the same formula. Of those, 53 had a liner or residue, and 81 were drawn at random. It gave no result on 2 more. It hadn't finished 2 more. Our DFT code's whole resistance differed from SIESTA's by a median 1.9%, and by at most 17%.", "adhesion": "Works of adhesion missed our lab check, on 12 similar pairs, nearly all with Cu. Clean cells at 0 K differed from the measurements, most of which were made hot, by 99% of their size on average (10 too high).", "our_tests_of_these_stacks": "In 12 stacks, longer leads with refined k-points moved the resistance by under 4%, but by 9% through graphene. In eight, denser k-points moved the work by under 1%. The structure is far less sure. Nearly tied forms have differed twofold in resistance. In ten such joins a repeat of 1.6 to 2 times the area, with nearly the same amount, changed the resistance by a median 11% and by up to 33%. It changed the work by a median 11% and by up to 43%, except that the weakest join's doubled. Those changes include any misses of the searches. In 12 drawn at random, a search of twice the effort from another seed ended over 0.01 J/m² lower twice and higher twice, by up to 0.09 J/m² (about 4% of a typical work). ", "limits": "A join with foreign atoms is in the lowest form that was found with the conductors' faces free to rearrange, and not as a process would leave it. Leads of one conductor are aligned or twinned, so their clean join has no ordinary grain boundary and little or no resistance, whereas two conductors' has its own. The repeat is too small for wide islands. Semilocal functionals can make an oxide or a halide conduct too well."}, "layers_in_r²SCAN": {"lower W": {"crystal": "bcc", "surface_cells": 8, "principal_strains_in_the_plane_percent": [0.0, 0.0], "strain_along_the_normal_percent": 0.0}, "Si": {"atoms": {"Si": 7}, "atoms_per_nm2": 12.3, "range_of_their_heights_A": 2.24}, "upper W": {"crystal": "bcc", "surface_cells": 8, "principal_strains_in_the_plane_percent": [0.0, 0.0], "strain_along_the_normal_percent": 0.0, "least_angle_between_its_closest_rows_and_those_of_the_crystal_below_deg": 0}, "the_conductor's_atoms_at_the_join_beyond_two_perfect_faces": 1}, "resistance": {"by_method": {"r²SCAN": {"specific_resistance_fOhm_m2": 1.76, "conductance_per_fOhm_m2": 0.3323, "perfect_crystal's_ballistic_conductance_per_fOhm_m2": 0.8, "percent_of_channels_reflected": 58.5, "change_in_the_resistance_on_every_other_k_point_percent": 0.2}, "PBEsol": {"specific_resistance_fOhm_m2": 1.63, "conductance_per_fOhm_m2": 0.3627, "perfect_crystal's_ballistic_conductance_per_fOhm_m2": 0.89, "percent_of_channels_reflected": 59.3, "change_in_the_resistance_on_every_other_k_point_percent": -0.6}, "LAK": {"specific_resistance_fOhm_m2": 1.93, "conductance_per_fOhm_m2": 0.2972, "perfect_crystal's_ballistic_conductance_per_fOhm_m2": 0.697, "percent_of_channels_reflected": 57.3, "change_in_the_resistance_on_every_other_k_point_percent": 2.1}, "PBEsol+SOC": {"specific_resistance_fOhm_m2": 1.9, "conductance_per_fOhm_m2": 0.3084, "perfect_crystal's_ballistic_conductance_per_fOhm_m2": 0.747, "percent_of_channels_reflected": 58.7, "change_in_the_resistance_on_every_other_k_point_percent": -2.2}}, "range_across_methods_as_percent_of_their_mean": 16.4, "what_it_adds_to_a_via_of_10_by_10_nm_in_r²SCAN_ohm": 17.6}, "adhesion": {"the weakest cut": {"work_of_separation_J_m2": {"r²SCAN": 3.73, "PBEsol": 4.19, "RPBE": 3.23}, "Si_atoms_on_each_half": {"lower": 4, "upper": 3}, "outer_layers_of_each_relaxed_half_ending_at_its_face": {"lower": "8 W / 4 Si + 2 W", "upper": "8 W / 7 W + 1 Si / 2 Si"}, "work_functions_of_the_parted_faces_in_r²SCAN_eV": {"lower half": 4.63, "upper half": 5.03}}}, "other_low_forms": [{"r²SCAN_energy_over_the_given_form_J_m2": 0.02, "r²SCAN_specific_resistance_fOhm_m2": 2.06}, {"r²SCAN_energy_over_the_given_form_J_m2": 0.07, "r²SCAN_specific_resistance_fOhm_m2": 1.75}], "with_copper_for_comparison": {"Cu(111) | about 12 Si atoms per nm² | Cu(111)": {"specific_resistance_fOhm_m2": {"r²SCAN": 0.41, "PBEsol": 0.388, "LAK": 0.439}, "work_of_separation_J_m2": {"r²SCAN": 2.28, "PBEsol": 2.53, "RPBE": 1.69}, "notes": ["On parting, 6 Cu of the leads moved by over 1 Å (up to 2.6), and the work includes whatever that rebuilding gains."]}}, "bonds_and_charges_in_r²SCAN": {"Si": {"its_atoms": {"Si": {"atoms": 7, "mean_bader_charge_e": -0.33}}, "their_neighbours": {"Si-Si": {"shortest_A": 2.6, "within_2.66_A": {"for_each_atom": 0.6, "mean_A": 2.63}}, "Si-W": {"shortest_A": 2.52, "within_3.07_A": {"for_each_atom": 7.6, "mean_A": 2.71}}}, "the_leads'_atoms_within_its_range_of_heights": {"W": {"atoms": 9, "mean_bader_charge_e": 0.1}}, "the_leads'_atoms_that_it_touches_beyond_that_range": {"W": {"atoms": 12, "mean_bader_charge_e": 0.07}}}, "the leads' deeper relaxed planes": {"lower W": {"W": {"atoms": 16, "mean_bader_charge_e": 0.03}}, "upper W": {"W": {"atoms": 12, "mean_bader_charge_e": 0.03}}}, "net_bader_charge_e_per_nm2": {"Si": -4.0}}, "notes": ["From the bottom up, the repeat's layers of atoms around the Si are 8 W / 6 Si + 2 W / 7 W + 1 Si / 8 W, with 2.1, 2.1 and 2.2 Å between their mean heights. Those foreign atoms have 2 bonds to each other. The plane there that the fewest bonds between the leads' atoms cross has 30% as many as in the lower crystal, counting a bond as fading from 2.83 to 3.16 Å."], "structure": {"about": "The relaxed slab. Its first 16 atoms and its next 16 are perfect crystal, which the lower and the upper lead continue.", "cell_A": [[7.7624, 0.0, 0.0], [2.5875, 7.3185, 0.0], [0.0, 0.0, 36.0]], "atoms_A": [["W", 5.175, 3.659, 8.741], ["W", 5.175, 6.404, 8.741], ["W", 2.587, 1.83, 8.741], ["W", 2.587, 4.574, 8.741], ["W", 0.0, 0.0, 8.741], ["W", 7.762, 2.744, 8.741], ["W", 7.762, 5.489, 8.741], ["W", 5.175, 0.915, 8.741], ["W", 6.469, 4.574, 6.5], ["W", 3.881, 0.0, 6.5], ["W", 3.881, 2.744, 6.5], ["W", 3.881, 5.489, 6.5], ["W", 1.294, 0.915, 6.5], ["W", 1.294, 3.659, 6.5], ["W", 9.056, 6.404, 6.5], ["W", 6.469, 1.83, 6.5], ["W", 7.68, 2.82, 26.317], ["W", 7.68, 5.564, 26.317], ["W", 5.093, 0.99, 26.317], ["W", 5.093, 3.735, 26.317], ["W", 5.093, 6.479, 26.317], ["W", 2.505, 1.905, 26.317], ["W", 2.505, 4.65, 26.317], ["W", 7.68, 0.076, 26.317], ["W", 6.386, 1.905, 28.557], ["W", 6.386, 4.65, 28.557], ["W", 3.799, 0.076, 28.557], ["W", 3.799, 2.82, 28.557], ["W", 3.799, 5.564, 28.557], ["W", 1.212, 0.99, 28.557], ["W", 8.974, 3.735, 28.557], ["W", 8.974, 6.479, 28.557], ["W", 1.324, 0.893, 15.407], ["W", 1.289, 3.654, 15.524], ["W", 3.863, 5.474, 15.395], ["W", 6.472, 1.836, 15.502], ["W", 6.432, 4.62, 15.565], ["W", 9.039, 6.41, 15.408], ["W", 3.891, -0.001, 15.419], ["W", 3.892, 2.764, 15.434], ["W", 2.589, 1.839, 13.212], ["W", 2.573, 4.57, 13.217], ["W", 7.755, 0.008, 13.205], ["W", 7.76, 2.751, 13.26], ["W", 7.748, 5.474, 13.23], ["W", 5.18, 0.924, 13.219], ["W", 5.19, 3.664, 13.233], ["W", 5.173, 6.406, 13.204], ["W", 3.882, 2.746, 10.991], ["W", 3.879, 5.488, 10.987], ["W", 1.292, 0.918, 10.982], ["W", 1.29, 3.659, 10.989], ["W", 9.054, 6.403, 10.989], ["W", 6.47, 1.832, 10.989], ["W", 6.47, 4.572, 10.996], ["W", 3.883, 0.001, 10.988], ["W", 3.78, 5.524, 19.67], ["W", 2.688, 7.177, 17.552], ["W", 6.337, 4.725, 19.444], ["W", 8.912, 6.493, 19.636], ["W", 6.446, 1.913, 19.568], ["W", 3.838, 2.83, 19.677], ["W", 1.24, 0.942, 19.715], ["W", 8.992, 3.714, 19.555], ["W", 2.489, 4.649, 21.85], ["W", 7.665, 0.071, 21.862], ["W", 7.679, 2.831, 21.807], ["W", 7.658, 5.561, 21.812], ["W", 5.108, 1.002, 21.836], ["W", 5.122, 3.74, 21.835], ["W", 5.089, 6.472, 21.848], ["W", 2.515, 1.907, 21.857], ["W", 8.971, 3.738, 24.061], ["W", 8.968, 6.477, 24.074], ["W", 6.388, 1.909, 24.072], ["W", 6.387, 4.646, 24.069], ["W", 3.802, 0.076, 24.067], ["W", 3.802, 2.826, 24.075], ["W", 3.799, 5.564, 24.072], ["W", 1.205, 0.993, 24.08], ["Si", 5.335, 3.201, 17.542], ["Si", 5.15, 6.338, 17.52], ["Si", 3.793, 0.093, 19.759], ["Si", 5.285, 0.599, 17.517], ["Si", 2.871, 4.338, 17.53], ["W", 2.74, 1.613, 17.62], ["Si", 8.04, 2.372, 17.541], ["Si", 8.127, 5.208, 17.524]]}, "run_times": ["r²SCAN relaxation of a bulk crystal, in our DFT code (1 atoms): 5 s on 8 vCPUs (AMD EPYC).", "r²SCAN relaxation of the bulk crystals on their common plane lattice, in our DFT code (1 atoms): 11 s on 16 vCPUs (AMD EPYC).", "search for the stack's forms with the learned potentials PET-MAD-XS and PET-MAD, 4 runs (88 atoms): 983 to 1,579 s each on 16 vCPUs (AMD EPYC).", "r²SCAN relaxation of the stack, in our DFT code, 9 runs (87 to 89 atoms): 334 to 1,337 s each on 16 vCPUs (AMD EPYC, AMD EPYC 9755, AMD EPYC 9R45, Intel Xeon, Intel Xeon Platinum 8488C).", "r²SCAN single point of a strained bulk crystal, in our DFT code (1 atoms): 15 s on 16 vCPUs (AMD EPYC).", "r²SCAN single point, in our DFT code, 5 runs (42 to 88 atoms): 323 to 1,739 s each on 16 vCPUs (AMD EPYC, AMD EPYC 9R45, Intel Xeon, Intel Xeon 6975P-C).", "search for the weakest cut with the learned potentials PET-MAD-XS and PET-MAD, 2 runs (88 atoms): 147 to 220 s each on 16 vCPUs (AMD EPYC, Intel Xeon).", "r²SCAN relaxation of one of the parted halves, in our DFT code, 12 runs (41 to 47 atoms): 43 to 102 s each on 16 vCPUs (AMD EPYC, Intel Xeon).", "PBEsol relaxation of a bulk crystal, in our DFT code (1 atoms): 4 s on 8 vCPUs (AMD EPYC).", "PBEsol single point, in our DFT code, 3 runs (42 to 88 atoms): 184 to 499 s each on 16 vCPUs (AMD EPYC, Intel Xeon).", "RPBE relaxation of a bulk crystal, in our DFT code (1 atoms): 5 s on 8 vCPUs (AMD EPYC).", "RPBE single point, in our DFT code, 3 runs (42 to 88 atoms): 211 to 422 s each on 16 vCPUs (AMD EPYC).", "r²SCAN transmission in our DFT code, 3 runs (168 atoms): 69 to 94 s each on one H100.", "PBEsol transmission in our DFT code (168 atoms): 73 s on one H100.", "LAK transmission in our DFT code (168 atoms): 106 s on one H100.", "PBEsol+SOC transmission in our DFT code (168 atoms): 377 s on one H100."]}